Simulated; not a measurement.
{"formula": "ZrTi2Fe", "space_group": "P4/mmm", "property": "magnetic ordering temperature, exchange couplings and magnons", "method": {"name": "r²SCAN linear response, with a classical Monte Carlo", "program": "The DFT code and UppASD 6.0.2"}, "notes": ["The spins are turned slightly, with all the electrons free to relax, and the energy is mapped on E = −Σ J e·e over pairs of unit vectors, so a positive J favours parallel spins.", "The Curie–Weiss temperature is much rougher than an ordering temperature, and can have the wrong sign where couplings compete.", "A coupling's neighbours are the number of such pairs that an atom of its first site has, on average.", "The remaining notes are on the crystal's structure and ground state.", "r²SCAN puts the magnetic metals Cr, Fe and Co too low in energy beside many of their compounds, so one that has been made can seem unstable, most of all where that element is among its competing phases.", "r²SCAN can give a metal moments that are too large, or that the real one lacks, and can choose the wrong order."], "caution": "Some of these results are doubtful; see the notes after them.", "structure": {"cell": {"a": 3.062, "c": 7.152}, "sites": [["Zr", "1a", 0, 0, 0], ["Ti", "2h", 0.5, 0.5, 0.3016], ["Fe", "1b", 0, 0, 0.5]], "relaxed_in": "r²SCAN", "starting_structure": "a calculated one from the Alexandria database"}, "values": {"curie_temperature_K": 627, "mean_field_temperature_K": 862, "curie_weiss_temperature_K": 862, "model_keeps_the_order": true, "magnon_bandwidth_meV": 467, "mean_spins_by_hirshfeld_partitioning_μB": {"Fe": 1.47}, "chief_couplings": [{"pair": "Fe–Fe", "distance_Å": 3.06, "neighbours": 4, "J_meV": 39.1}, {"pair": "Fe–Fe", "distance_Å": 4.33, "neighbours": 4, "J_meV": 6.0}, {"pair": "Fe–Fe", "distance_Å": 6.12, "neighbours": 4, "J_meV": 4.0}, {"pair": "Fe–Fe", "distance_Å": 7.15, "neighbours": 2, "J_meV": 5.1}, {"pair": "Fe–Fe", "distance_Å": 7.78, "neighbours": 8, "J_meV": 1.0}]}, "ground_state": {"method": "r²SCAN", "program": "dft", "energy_above_hull_meV_per_atom": 75, "magnetic_order": "ferrimagnetic"}, "notes_on_the_results": {"notes": ["In this calculation it is a metal. The moment on Ti (0.67 μB) counts as induced, and not as a spin. Induced moments are by Hirshfeld's partitioning. The spins of Fe are given the atoms' own moments, by Hirshfeld's partitioning, since the DFT code's figure for the moment that turns with each is much smaller, or of the other sign. The magnons depend on that choice, and are rough.", "All of one atom's couplings add up to: Fe +223 meV. The model fades them out between 12 and 24 Å, and each sum is of the faded ones, though the chief couplings are given whole.", "In the model this order is stable against every small turn, so no spiral, canting or other order lies lower.", "The magnons are from linear spin-wave theory without anisotropy, and the stiffness D of ħω = Dq² is 12000 meV Å². That is an exchange stiffness A of 7.2 pJ/m. The stiffness is for the crystal's own net moment, which is 0.07 times the sum of the model's spins. With the two so far apart, neither stiffness is given as a value. The higher magnons would be broadened by the electrons' spin flips.", "The response is on a k-mesh of 1,792 points, with a smearing of 0.1 eV.", "A metal's distant couplings converge slowly. In our test on 142 metals of up to 16 atoms, by the force theorem, a k-mesh 1.5 times as fine, with the couplings faded out by 36 Å, changed the mean-field temperature by a median 1%. It changed those stiffnesses and magnon speeds that we would give as values by a median 3%, and one in ten by over 14%, and it reversed the order's stability against small turns in 9 of the metals."]}, "run_times": {"this_property": ["r²SCAN single point (4 atoms, 256 k-points, spin-polarised, light settings): 6 s on 4 vCPUs (AMD EPYC).", "r²SCAN single point with exchange couplings (4 atoms, 1,792 k-points, spin-polarised): 10 min on 4 vCPUs (Intel Xeon).", "UppASD, classical Heisenberg Monte Carlo temperature scan with the model's ground state and spin waves (1 spin and 431 couplings per cell, supercells of some thousands of spins): 6.4 min on 2 vCPUs (AMD EPYC).", "Together these used 55 vCPU-minutes."]}}